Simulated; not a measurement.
{"formula": "Mg2PdO4", "space_group": "Imma", "property": "orbital make-up of the electronic states", "method": {"name": "r²SCAN, with Löwdin's projections of the states", "program": "our DFT code", "known_error": "In our tests on 61 crystals, our DFT code and VASP agreed within 0.05 eV on a centre and 1 point on a share nine times in ten, but another choice of orbitals often changes a share by 10 to 60% of itself, and typically moves a centre by 0.1 eV, or by 0.3 for an early metal's d and 0.7 for a metal's p."}, "notes": ["Our DFT code projects the states on free atoms' orbitals, made orthogonal by Löwdin's method, and our own script averages over energy, so counts and shares are approximate.", "A shell's centre is the mean energy of the middle 80% of its filled states, over all its element's atoms, and its marks are the means around their 10% and 90% points. Its count includes its share of the bonds, so a formally empty shell has one too.", "What a shell has below the lowest energy that is counted, as in the 2s bands of N, O and F, is left out, so its count can be short.", "Energies are from the valence-band top, and states are counted down to −12 eV. A shell may have gaps between its marks, so its centre is a mean and needn't be a level. Weight in a distant band can pull a mark far out, and the centre too.", "The shares of the highest filled and the lowest empty state are means over any states that are degenerate with them. Those within 0.3 eV can differ, since a flatter band nearby can outweigh that state.", "The rest of the states lies in shells that aren't named, such as most elements' outer s, or in no orbital, as between the atoms. Most metals' empty p shells aren't projected on, so their neighbours' counts and shares take in part of that weight."], "caution": "The crystal's structure or ground state is in some doubt; see the notes after the results.", "values": {"filled_shells": {"Pd 4d": {"electrons_per_atom": 7.9, "centre_eV": -3.98, "lower_mark_eV": -6.2, "upper_mark_eV": -1.0}, "O 2p": {"electrons_per_atom": 5.2, "centre_eV": -2.91, "lower_mark_eV": -5.7, "upper_mark_eV": -0.9}}, "shares_within_0.3_eV_of_the_valence_band_top_percent": {"O 2p": 76, "Pd 4d": 22, "the rest": 2}, "shares_within_0.3_eV_of_the_conduction_band_bottom_percent": {"Pd 4d": 47, "O 2p": 41, "the rest": 12}, "shares_of_the_highest_filled_state_percent": {"O 2p": 72, "Pd 4d": 26, "the rest": 2}, "shares_of_the_lowest_empty_state_percent": {"Pd 4d": 49, "O 2p": 37, "the rest": 14}}, "structure": {"cell": {"a": 5.928, "b": 6.043, "c": 8.519}, "sites": [["Mg", "4c", 0.25, 0.25, 0.25], ["Mg", "4e", 0, 0.25, 0.6425], ["Pd", "4a", 0, 0, 0], ["O", "8h", 0, 0.0194, 0.2355], ["O", "8i", 0.2265, 0.25, 0.0029]], "relaxed_in": "r²SCAN", "starting_structure": "a calculated one, made by putting other elements into a structure from the Materials Project or the Crystallography Open Database and relaxing it with the learned potential PET-OMat"}, "ground_state": {"method": "r²SCAN", "program": "our DFT code", "energy_above_hull_meV_per_atom": 17, "magnetic_order": "none"}, "notes_on_the_results": {"notes": ["The remaining notes are on the crystal's structure and ground state.", "The crystal lies 17 meV per atom above another structure of this formula, one built by analogy with a form of Ni₂PdO₄, in space group Cmmm.", "In our tests on compounds of Rh, Ir, Pd, Pt or Au with oxygen or a halogen, so narrow a gap in r²SCAN was typically 45 to 65% narrower than HSE06's, which may itself be too wide."]}, "run_times": {"this_property": ["Our DFT code, r²SCAN single point with density of states (14 atoms, 6×6×6 k-mesh, 13×13×13 k-mesh for the density of states): 22 s on 16 vCPUs (AMD EPYC)."]}}